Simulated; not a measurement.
{"formula": "LaAl(BO3)2", "space_group": "R-3", "property": "infrared spectrum", "method": {"name": "r²SCAN, from the harmonic vibrations at Γ and the Born charges", "program": "dft", "known_error": "In our tests of r²SCAN on 200 measured infrared and Raman lines of 41 crystals, half of the frequencies were within 1.6% and nine in ten within 7%, soft ones worst, but no intensity was compared with a measurement."}, "notes": ["By symmetry, the optical modes are 4Ag + 4Eg, seen in Raman spectra alone; and 5Au + 5Eu, seen in infrared spectra alone.", "Only a few kinds of bond are examined in naming a mode's motion, so it may also stretch others.", "The lines are at their harmonic, transverse frequencies. Stability away from Γ wasn't calculated. Intensities are areas, averaged over directions and for a mole of the formula as it's written. A relative one has the largest as 100, and is null where symmetry forbids the line. Brackets give the direction of the field that is absorbed. Only the main shares of the kinetic energy are given.", "The remaining notes are on the crystal's structure and ground state.", "The gap in r²SCAN is typically 20 to 30% too narrow, by our tests."], "structure": {"cell": {"a": 4.804, "c": 15.83}, "sites": [["La", "3a", 0, 0, 0], ["Al", "3b", 0, 0, 0.5], ["B", "6c", 0, 0, 0.2341], ["O", "18f", 0.0205, 0.4199, 0.9046]], "relaxed_in": "r²SCAN", "starting_structure": "a calculated one from the Alexandria database"}, "values": {"infrared_active_lines": 10, "strongest_line_cm-1": 1261, "its_intensity_km_per_mol": 4692, "total_intensity_km_per_mol": 8855, "highest_polar_longitudinal_frequency_cm-1": 1401, "lines": [{"frequency_cm-1": 109, "symmetry": "Eu (⊥ c)", "relative_intensity": 10, "raman_active": false, "kinetic_energy": "La 47%, O 41%"}, {"frequency_cm-1": 133, "symmetry": "Au (∥ c)", "relative_intensity": 6, "raman_active": false, "kinetic_energy": "O 57%, La 38%"}, {"frequency_cm-1": 199, "symmetry": "Eg", "relative_intensity": null, "raman_active": true, "kinetic_energy": "O 89%", "motion": "shifts BO₃ groups"}, {"frequency_cm-1": 269, "symmetry": "Ag", "relative_intensity": null, "raman_active": true, "kinetic_energy": "O 94%", "motion": "turns BO₃ groups"}, {"frequency_cm-1": 298, "symmetry": "Eu (⊥ c)", "relative_intensity": 0, "raman_active": false, "kinetic_energy": "O 87%", "motion": "turns BO₃ groups"}, {"frequency_cm-1": 332, "symmetry": "Au (∥ c)", "relative_intensity": 4, "raman_active": false, "kinetic_energy": "O 84%", "motion": "turns BO₃ groups"}, {"frequency_cm-1": 371, "symmetry": "Eg", "relative_intensity": null, "raman_active": true, "kinetic_energy": "O 94%", "motion": "turns BO₃ groups"}, {"frequency_cm-1": 445, "symmetry": "Eu (⊥ c)", "relative_intensity": 42, "raman_active": false, "kinetic_energy": "Al 73%, O 26%", "motion": "stretches Al–O"}, {"frequency_cm-1": 448, "symmetry": "Au (∥ c)", "relative_intensity": 10, "raman_active": false, "kinetic_energy": "Al 86%", "motion": "stretches Al–O"}, {"frequency_cm-1": 451, "symmetry": "Ag", "relative_intensity": null, "raman_active": true, "kinetic_energy": "O 72%, B 28%", "motion": "shifts BO₃ groups"}, {"frequency_cm-1": 647, "symmetry": "Eg", "relative_intensity": null, "raman_active": true, "kinetic_energy": "O 92%", "motion": "bends BO₃ groups"}, {"frequency_cm-1": 655, "symmetry": "Eu (⊥ c)", "relative_intensity": 3, "raman_active": false, "kinetic_energy": "O 87%", "motion": "bends BO₃ groups"}, {"frequency_cm-1": 742, "symmetry": "Au (∥ c)", "relative_intensity": 14, "raman_active": false, "kinetic_energy": "B 78%, O 21%", "motion": "bends BO₃ groups"}, {"frequency_cm-1": 768, "symmetry": "Ag", "relative_intensity": null, "raman_active": true, "kinetic_energy": "B 66%, O 34%", "motion": "bends BO₃ groups"}, {"frequency_cm-1": 983, "symmetry": "Au (∥ c)", "relative_intensity": 0, "raman_active": false, "kinetic_energy": "O 99%", "motion": "stretches B–O symmetrically"}, {"frequency_cm-1": 984, "symmetry": "Ag", "relative_intensity": null, "raman_active": true, "kinetic_energy": "O 100%", "motion": "stretches B–O symmetrically"}, {"frequency_cm-1": 1261, "symmetry": "Eu (⊥ c)", "relative_intensity": 100, "raman_active": false, "kinetic_energy": "B 73%, O 26%", "motion": "stretches B–O antisymmetrically"}, {"frequency_cm-1": 1265, "symmetry": "Eg", "relative_intensity": null, "raman_active": true, "kinetic_energy": "B 75%, O 25%", "motion": "stretches B–O antisymmetrically"}]}, "ground_state": {"method": "r²SCAN", "program": "dft", "energy_above_hull_meV_per_atom": 10, "magnetic_order": "none"}, "notes_on_the_results": {"notes": ["The Born charges, as means over directions and each element's atoms, are 4.16 for La, 3.29 for Al, 2.11 for B and −1.94 for O. A line's dipole needn't follow from the mean Born charges, since their principal values run from 0.81 to 2.75 for B and from −2.54 to −1.26 for O."]}, "run_times": {"this_property": ["r²SCAN DFPT Γ-point phonons, permittivity and Born charges with their ground state (10 atoms, 98 k-points, further k-points of its own for the field's response): 11 s on 16 vCPUs (AMD EPYC)."]}}